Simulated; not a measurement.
{"formula": "Sc2TiSnN", "space_group": "P4/mmm", "property": "magnetic ground state among collinear orders", "method": {"name": "r²SCAN", "program": "dft", "known_error": "On metals with no moment on V to Ni or in an f shell in our tests, it told rightly whether a magnet has a net moment or is an antiferromagnet in 4 of 7, gave moments to 7 of 18 that have no magnetic order, and made weak magnets' moments several times too large. Its competing phases and elements may have used any of our builds. Put on one zero, their energies agreed within 0.13 meV per atom in nine of ten, but about one magnetic run in fifty ended in another state."}, "notes": ["The moments are spins alone, and a site's is that within a sphere whose radius is about 0.4 of its atom's shortest bond.", "The values with spin–orbit coupling rest on a further run, with no atom moved and the spins started along c. All the others leave it out.", "r²SCAN can give a metal moments that are too large, or that the real one lacks, and can choose the wrong order."], "caution": "Some of these results are doubtful; see the notes after them.", "structure": {"cell": {"a": 4.509, "c": 4.122}, "sites": [["Sc", "2e", 0, 0.5, 0.5], ["Ti", "1a", 0, 0, 0], ["Sn", "1c", 0.5, 0.5, 0], ["N", "1b", 0, 0, 0.5]], "relaxed_in": "r²SCAN", "starting_structure": "a calculated one from the Alexandria database"}, "values": {"magnetic_order": "antiferromagnetic", "kind_of_order_is_decided_in_this_method": true, "net_moment_μB_per_formula_unit": 0.0, "site_moments_μB": {"Ti": [0.61, -0.61]}, "with_spin_orbit": {"sizes_of_spin_moments_μB": {"Ti": 0.62}}, "without_it_on_the_same_k_points": {"sizes_of_spin_moments_μB": {"Ti": 0.62}}, "list_of_orders": [{"order": "the ground state's order (spins opposed in all of the Ti–Ti pairs at 4.12 Å and all at 4.52 Å)", "energy_meV_per_magnetic_atom": -4.9}, {"order": "parallel spins", "energy_meV_per_magnetic_atom": 0}, {"order": "spins opposed in none of the Ti–Ti pairs at 4.12 Å and all at 4.52 Å", "energy_meV_per_magnetic_atom": 2.0}, {"order": "spins opposed in all of the Ti–Ti pairs at 4.12 Å and none at 4.52 Å", "energy_meV_per_magnetic_atom": 9.9}]}, "ground_state": {"method": "r²SCAN", "program": "dft", "energy_above_hull_meV_per_atom": 63}, "notes_on_the_results": {"notes": ["By their coarse meshes of k-points, the list's energies can be several meV off.", "Spins are opposed in all of the Ti–Ti pairs at 4.12 Å and in all at 4.51 Å. The spins form alternating (111) layers, 2.5 Å apart. The pairs that N bridges at over 140° are Ti–N–Ti at 4.12 Å (180°), all opposed.", "This is the lowest state found from eight collinear starts. The list's distances and energies, per Ti, are from rougher runs with fewer k-points, on the structure relaxed from parallel spins. With the two compared states relaxed and with the full k-points, this state lies 6.4 meV per Ti below parallel spins. The list leaves out further states, from +15.1 up."]}}